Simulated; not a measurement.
{"material": "amorphous SiO₂/largely crystalline HfO₂ with an oxide layer of 50% B and 50% Mo", "family": "dipole layers between amorphous silica and largely crystalline hafnia", "design": {"dopant": "Mo", "codopant": "B", "share": 50}, "added_cations_1e14_per_cm2": {"B": 3.63, "Mo": 3.63}, "method": "Learned potentials made this structure. NEP89 quenched the two films, and PET-MAD relaxed them, and then, with every mass set to 25 u, melted the middle of the stack at 5000 K, held it at 3200 K for 4.5 ps, cooled it to 1400 K in 9 ps and then to 100 K, and relaxed it. r²SCAN at 500 eV (PAW, Γ point, dipole correction) then relaxed it for up to 12 steps, towards 0.12 eV/Å. Atoms tagged 0 stayed where the potentials put them, and those tagged 2 moved as one body. The undoped stacks' and crystalline oxides' values were calculated beforehand in the DFT code, with the same PAW files. A threshold shift is the vacuum step of a blank, which is the same stack with a layer of HfO₂, less this stack's.", "check_against_measurements": "This method missed its check: for six elements, differences between mean shifts were 0.32 V off, where 0.25 was allowed and predicting no change gives 0.44. That supports a large change's direction, and not its size. The other quantities are unchecked. No measured shift was compared for B. No measured shift was compared for Mo.", "limits": "There is no silicon channel, gate metal or fixed charge, and the layer was put at the interface by hand. The potentials have no explicit long-range electrostatics. PET-MAD's energies favour large dipoles more than r²SCAN's do, so it probably exaggerates differences between layers. The slab's free faces can set its gap. The melt's height is fixed by an assumed volume for each oxide, which the added thickness mostly repeats.", "note": "This is one small glass. Its step scatters from glass to glass by 0.6 to 1.2 V, depending on the layer, so only the mean of many is a prediction. A state's shares are as the DFT code divides it among the atoms, and another division would give other shares.", "zero_of_the_shifts": "The blank only adds HfO₂ to HfO₂, which should shift nothing, yet its vacuum step lies 0.26 ± 0.05 V from that of the stack with no layer, for an unknown cause. So the zero of these shifts is unsure by about that much, and those from the blank were mostly more negative than the measured ones. This layer's mean shift is negative from the blank and positive from the stack with no layer, so the calculation doesn't show which way it moves a threshold.", "threshold_shift_of_all_cells_V": {"mean": -0.224, "standard_error": 0.072, "cells": 122, "mean_from_the_stack_with_no_layer": 0.048}, "r2SCAN": {"vacuum_step_hafnia_less_silica_eV": -1.816, "slab_gap_eV": 2.238, "highest_filled_state_shares": {"O": 0.95, "Si": 0.0, "Hf": 0.02, "Mo": 0.01, "B": 0.02}, "lowest_empty_state_shares": {"O": 0.37, "Si": 0.0, "Hf": 0.05, "Mo": 0.59, "B": 0.0}, "threshold_shift_V": 0.52, "largest_force_left_eV_per_angstrom": 0.08, "dopants": {"B": {"effective_coordination_number": 2.97, "oxygen_bond_angstrom": 1.374, "share_of_its_oxygens_on_Si": 0.33, "share_of_its_oxygens_on_Hf": 0.42}, "Mo": {"effective_coordination_number": 4.47, "oxygen_bond_angstrom": 1.829, "share_of_its_oxygens_on_Si": 0.11, "share_of_its_oxygens_on_Hf": 0.56}}, "Si_O_Si_bridges": 45, "oxygens_on_one_Si": 6, "O_O_bonds": 0}, "structure_from_the_learned_potentials": {"cell_angstrom": [10.5, 10.5, 30.0], "elements": "O O Si O O O O Si O O O Si O O O Si O Si Si O O O O O O O Si O Si Si O O O Si O O Si O Si O Si O O O O Si O O Si O Si O O O O Si O O Si O O Si Si O O Si Si O Si Si O O O O Hf O O O O O O O O O Hf Hf O Hf Hf O O Hf O Hf O O O Hf O Hf Hf O O O O O O Hf Hf O O O Hf Hf O O Hf O Hf O O Hf O O O Hf O O O O Hf Hf O Hf O O O Hf O O O O Hf Hf Mo O Mo O O O O O O Mo O O O B O O B O B O O O B Mo O O", "tags": "10001001100001100100101100100110101011111001100111110011100001001111001122121112221222121112211211212121222122111212121122221221111222112111212111111111111111111111111111", "positions_angstrom": [[6.382, 9.016, 9.986], [10.329, 9.98, 5.594], [3.38, 1.358, 6.298], [6.757, 5.049, 8.491], [0.568, 9.169, 10.125], [6.169, 8.656, 5.794], [4.841, 9.188, 7.976], [3.674, 8.635, 11.965], [5.532, 5.384, 13.499], [3.032, 5.545, 5.369], [8.821, 7.913, 5.67], [7.364, 7.682, 6.338], [7.902, 3.769, 6.522], [8.442, 7.716, 10.448], [3.723, 1.87, 10.605], [0.332, 0.782, 6.413], [10.494, 8.426, 7.703], [4.417, 2.019, 9.182], [10.331, 9.633, 8.792], [9.469, 2.91, 8.518], [7.992, 1.311, 11.786], [4.723, 3.605, 9.118], [5.903, 5.448, 10.885], [5.538, 0.834, 9.238], [10.488, 4.592, 6.814], [1.016, 7.548, 5.404], [10.392, 3.269, 9.879], [3.54, 8.05, 6.032], [9.413, 3.357, 6.958], [5.825, 6.352, 12.237], [10.36, 3.331, 16.947], [0.295, 0.471, 8.016], [0.867, 2.226, 10.751], [10.304, 8.426, 6.072], [4.562, 7.295, 11.914], [1.853, 0.997, 5.977], [0.624, 9.04, 11.752], [7.241, 7.083, 12.605], [4.271, 1.653, 12.11], [7.339, 3.601, 12.853], [1.226, 1.508, 12.212], [9.912, 2.078, 6.09], [6.963, 6.157, 6.034], [6.876, 3.099, 10.3], [0.837, 4.496, 9.3], [3.625, 4.202, 6.135], [1.872, 6.428, 7.535], [2.063, 8.334, 12.054], [7.763, 8.597, 9.296], [3.931, 9.481, 10.563], [6.036, 4.347, 9.736], [0.543, 0.055, 12.268], [3.558, 1.579, 7.904], [3.666, 2.724, 5.446], [4.701, 3.06, 12.763], [5.09, 9.782, 9.452], [4.163, 9.366, 13.32], [4.324, 0.111, 5.83], [2.386, 6.914, 6.051], [5.187, 4.408, 6.503], [7.48, 7.823, 7.937], [8.251, 8.205, 12.003], [4.714, 9.126, 6.375], [2.556, 3.998, 7.359], [9.838, 8.277, 12.438], [7.91, 2.909, 11.518], [5.886, 3.81, 13.554], [2.448, 2.088, 17.697], [6.7, 4.818, 6.88], [1.29, 4.928, 7.771], [9.296, 3.606, 11.041], [8.736, 9.865, 9.042], [6.358, 5.738, 24.566], [1.108, 8.492, 22.806], [3.954, 6.261, 16.954], [1.099, 5.765, 22.614], [9.905, 7.132, 20.426], [7.534, 9.766, 18.87], [0.626, 2.22, 19.699], [4.612, 8.494, 22.794], [4.61, 0.519, 22.609], [6.358, 0.488, 24.562], [5.063, 9.0, 16.114], [2.855, 5.74, 24.56], [9.86, 9.612, 23.103], [8.106, 1.775, 24.199], [2.9, 4.659, 20.984], [8.107, 7.024, 24.196], [2.787, 3.298, 19.231], [2.87, 1.866, 20.686], [1.145, 4.756, 19.013], [4.608, 1.777, 24.193], [4.606, 3.243, 22.804], [4.601, 0.835, 20.523], [6.349, 7.283, 20.86], [9.857, 8.177, 24.631], [2.127, 8.934, 14.947], [8.052, 0.513, 20.445], [6.355, 8.18, 24.618], [4.436, 6.016, 20.424], [4.607, 7.029, 24.188], [6.229, 4.668, 20.783], [6.355, 2.93, 24.627], [6.437, 1.773, 20.819], [1.103, 3.24, 22.803], [9.855, 5.735, 24.566], [8.114, 8.489, 22.806], [1.206, 0.497, 20.515], [9.853, 4.359, 23.096], [9.854, 2.928, 24.624], [7.871, 4.477, 15.596], [4.066, 4.96, 18.697], [8.226, 6.142, 20.518], [2.854, 4.36, 23.096], [9.821, 10.242, 20.979], [2.861, 8.179, 24.617], [2.93, 8.908, 18.809], [9.861, 0.487, 24.575], [9.946, 3.562, 18.991], [1.218, 9.79, 18.997], [2.855, 2.929, 24.623], [2.86, 9.612, 23.092], [8.113, 0.514, 22.618], [4.609, 5.764, 22.611], [1.004, 6.868, 15.006], [1.106, 1.776, 24.195], [2.862, 0.488, 24.56], [6.584, 3.702, 17.337], [2.922, 10.315, 17.054], [6.392, 9.762, 21.002], [6.534, 3.233, 19.368], [6.358, 4.361, 23.098], [8.104, 3.236, 22.803], [1.104, 7.026, 24.195], [1.195, 1.117, 15.972], [2.204, 4.934, 16.496], [8.105, 5.764, 22.614], [1.075, 6.06, 20.542], [2.532, 7.465, 17.58], [7.523, 7.259, 18.716], [1.103, 0.517, 22.614], [2.727, 7.21, 20.314], [6.364, 9.612, 23.092], [7.635, 5.69, 17.167], [0.585, 5.415, 15.977], [2.78, 1.266, 12.682], [0.012, 2.34, 15.3], [9.748, 6.048, 17.014], [4.209, 0.947, 15.067], [8.374, 2.174, 19.285], [5.66, 0.739, 12.154], [4.723, 2.422, 19.142], [9.779, 4.586, 20.927], [6.304, 8.534, 19.439], [4.869, 7.436, 18.814], [4.845, 9.86, 19.071], [5.9, 3.239, 15.073], [2.242, 0.998, 16.953], [3.383, 6.885, 15.103], [7.481, 9.611, 12.312], [6.8, 3.714, 15.964], [5.902, 6.303, 16.612], [2.243, 7.597, 15.011], [9.043, 1.558, 15.25], [2.979, 9.866, 20.932], [0.56, 2.278, 13.497], [7.016, 0.384, 12.084], [3.878, 9.786, 15.16], [0.044, 4.328, 14.697], [8.168, 4.789, 18.963]]}, "structure_after_r2SCAN": {"cell_angstrom": [10.5, 10.5, 30.0], "elements": "O O Si O O O O Si O O O Si O O O Si O Si Si O O O O O O O Si O Si Si O O O Si O O Si O Si O Si O O O O Si O O Si O Si O O O O Si O O Si O O Si Si O O Si Si O Si Si O O O O Hf O O O O O O O O O Hf Hf O Hf Hf O O Hf O Hf O O O Hf O Hf Hf O O O O O O Hf Hf O O O Hf Hf O O Hf O Hf O O Hf O O O Hf O O O O Hf Hf O Hf O O O Hf O O O O Hf Hf Mo O Mo O O O O O O Mo O O O B O O B O B O O O B Mo O O", "tags": "10001001100001100100101100100110101011111001100111110011100001001111001122121112221222121112211211212121222122111212121122221221111222112111212111111111111111111111111111", "positions_angstrom": [[6.366, 9.021, 9.982], [10.329, 9.98, 5.594], [3.38, 1.358, 6.298], [6.757, 5.049, 8.491], [0.56, 9.218, 10.143], [6.169, 8.656, 5.794], [4.841, 9.188, 7.976], [3.627, 8.722, 11.97], [5.462, 5.471, 13.458], [3.032, 5.545, 5.369], [8.821, 7.913, 5.67], [7.364, 7.682, 6.338], [7.902, 3.769, 6.522], [8.428, 7.741, 10.456], [3.721, 1.897, 10.618], [0.332, 0.782, 6.413], [10.494, 8.426, 7.703], [4.409, 2.024, 9.187], [10.331, 9.633, 8.792], [9.469, 2.91, 8.518], [7.962, 1.388, 11.835], [4.723, 3.605, 9.118], [5.835, 5.533, 10.846], [5.534, 0.845, 9.248], [10.488, 4.592, 6.814], [1.016, 7.548, 5.404], [10.375, 3.309, 9.865], [3.54, 8.05, 6.032], [9.413, 3.357, 6.958], [5.779, 6.435, 12.204], [10.313, 3.977, 16.814], [0.295, 0.471, 8.016], [0.858, 2.27, 10.711], [10.304, 8.426, 6.072], [4.517, 7.391, 11.935], [1.853, 0.997, 5.977], [0.582, 9.14, 11.769], [7.194, 7.154, 12.593], [4.257, 1.724, 12.133], [7.348, 3.721, 12.858], [1.191, 1.617, 12.194], [9.912, 2.078, 6.09], [6.963, 6.157, 6.034], [6.842, 3.16, 10.346], [0.824, 4.531, 9.297], [3.625, 4.202, 6.135], [1.872, 6.428, 7.535], [2.019, 8.437, 12.1], [7.751, 8.608, 9.289], [3.902, 9.525, 10.552], [6.008, 4.388, 9.738], [0.515, 0.162, 12.273], [3.558, 1.579, 7.904], [3.666, 2.724, 5.446], [4.725, 3.116, 12.786], [5.079, 9.794, 9.447], [4.085, 9.501, 13.318], [4.324, 0.111, 5.83], [2.386, 6.914, 6.051], [5.187, 4.408, 6.503], [7.48, 7.823, 7.937], [8.214, 8.271, 11.993], [4.714, 9.126, 6.375], [2.556, 3.998, 7.359], [9.792, 8.384, 12.444], [7.901, 2.981, 11.538], [5.89, 3.919, 13.554], [2.467, 2.694, 17.603], [6.7, 4.818, 6.88], [1.29, 4.928, 7.771], [9.286, 3.652, 11.032], [8.732, 9.87, 9.036], [6.28, 6.462, 24.466], [1.03, 9.216, 22.705], [3.864, 7.046, 16.859], [1.021, 6.488, 22.514], [9.82, 7.827, 20.304], [7.456, 10.442, 18.772], [0.601, 2.933, 19.547], [4.533, 9.218, 22.694], [4.532, 1.243, 22.508], [6.28, 1.212, 24.461], [4.729, 9.198, 16.242], [2.777, 6.463, 24.46], [9.782, 10.336, 23.003], [8.028, 2.499, 24.098], [2.819, 5.346, 20.883], [8.028, 7.748, 24.096], [2.712, 3.977, 19.12], [2.796, 2.561, 20.594], [1.069, 5.446, 18.912], [4.53, 2.501, 24.092], [4.528, 3.966, 22.703], [4.534, 1.531, 20.425], [6.277, 8.001, 20.773], [9.779, 8.901, 24.53], [1.886, 9.504, 14.839], [7.987, 1.185, 20.336], [6.277, 8.903, 24.517], [4.34, 6.702, 20.312], [4.529, 7.753, 24.087], [6.166, 5.378, 20.695], [6.277, 3.653, 24.527], [6.38, 2.45, 20.732], [1.025, 3.964, 22.702], [9.776, 6.459, 24.466], [8.035, 9.213, 22.705], [1.132, 1.213, 20.407], [9.775, 5.083, 22.996], [9.776, 3.651, 24.523], [7.762, 5.027, 15.483], [3.951, 5.676, 18.577], [8.144, 6.838, 20.402], [2.776, 5.084, 22.996], [9.755, 10.943, 20.881], [2.783, 8.902, 24.517], [2.85, 9.59, 18.728], [9.783, 1.21, 24.474], [9.892, 4.251, 18.846], [1.163, 10.531, 18.881], [2.777, 3.652, 24.522], [2.782, 10.335, 22.992], [8.035, 1.237, 22.518], [4.53, 6.488, 22.51], [0.784, 7.379, 14.843], [1.028, 2.499, 24.094], [2.784, 1.211, 24.459], [6.558, 4.28, 17.288], [2.864, 10.908, 16.916], [6.315, 10.458, 20.902], [6.497, 3.909, 19.32], [6.279, 5.084, 22.997], [8.026, 3.96, 22.703], [1.026, 7.75, 24.094], [1.126, 1.728, 15.949], [2.048, 5.623, 16.412], [8.027, 6.487, 22.514], [0.984, 6.745, 20.432], [2.374, 8.137, 17.551], [7.407, 7.898, 18.604], [1.025, 1.241, 22.514], [2.641, 7.904, 20.255], [6.286, 10.336, 22.992], [7.534, 6.279, 17.043], [0.43, 5.889, 15.825], [2.738, 1.404, 12.705], [-0.054, 2.861, 15.154], [9.643, 6.6, 16.877], [4.36, 1.121, 14.893], [8.348, 2.852, 19.23], [5.63, 0.79, 12.159], [4.662, 3.15, 19.104], [9.717, 5.292, 20.824], [6.226, 9.217, 19.335], [4.762, 8.118, 18.732], [4.776, 10.553, 18.973], [5.966, 3.466, 15.109], [2.207, 1.604, 16.87], [3.148, 7.493, 14.988], [7.438, 9.673, 12.301], [6.782, 4.184, 15.918], [5.806, 6.842, 16.487], [1.97, 8.143, 14.872], [8.942, 2.149, 15.242], [2.897, 10.572, 20.836], [0.481, 2.486, 13.398], [6.983, 0.454, 12.096], [3.738, 10.067, 15.101], [0.044, 4.731, 14.488], [8.093, 5.453, 18.873]]}, "run_times": ["melt and quench of 2 cells with the learned potential PET-MAD, 64 runs (170 atoms): 2,168 to 5,358 s each on 4 vCPUs (AMD EPYC, Intel Xeon).", "r²SCAN relaxation, 128 runs (170 atoms): 112 to 1,341 s each on 16 vCPUs (AMD EPYC, Intel Xeon).", "HSE06 single point, 4 runs (170 atoms): 652 to 922 s each on 16 vCPUs (AMD EPYC, Intel Xeon)."]}